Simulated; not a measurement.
{"material": "amorphous Si₀.₉Al₀.₁O₁.₉₅ on Si", "family": "amorphous insulators on silicon, germanium and other cubic channels", "design": {"channel": "Si", "host": "Si", "guest": "Al", "share": 0.1, "nitrogen": 0}, "what": "one periodic stack of amorphous Si₀.₉Al₀.₁O₁.₉₅ and Si(001), with two interfaces", "formula": "Al4O100Si127", "method": "A stack is periodic, with two abrupt interfaces on Si(001), and has no native oxide, interlayer, hydrogen or fixed charge. The insulator has just enough extra anions to take the electrons of the faces' cut bonds. The insulator was melted and quenched between the faces by the learned potential PET-MAD, with every mass set to 25 u, under restraints that keep the channel whole, its back bonds free of anions, the anions apart and the film unpolarised. Then r²SCAN relaxed it for up to about eight steps at one k-point, with the channel's inner planes held, and lined up the two sides by the potentials at their atoms. The insulator's edges are medians over 6 cells of the glass alone, which PET-MAD quenched and r²SCAN relaxed. They are from PBE0 with 1/ε∞ of exact exchange, in one snapshot of PET-MAD's zero-point and 300 K vibrations. The channel's edges are HSE06's at r²SCAN's lattice, with the valence edge raised as spin–orbit coupling raises r²SCAN's. The code is our DFT code, but for the channel's lattice and spin–orbit shift and the glass's ε∞, which are VASP's.", "check_against_measurements": {"summary": "This method failed its check, against internal photoemission from one group on 12 channels and photoemission from seven groups on silicon. Between channels, a change in the insulator's conduction edge over the channel's valence edge was 0.68 eV off (root mean square), where 0.5 was allowed and predicting no change gives 0.70. A change of insulator was 0.69 eV off for electrons, against 0.64, and 0.87 for holes, against 0.92. Without silica, both were about twice as far off as predicting no change. Against internal photoemission, the conduction edges of insulators other than silica lay 0.5 eV too low on silicon, on average, and 0.5 eV too high on germanium. Barriers for holes were 0.7 eV too high on average, and Al₂O₃'s and HfO₂'s on silicon 0.9 to 2.3 eV too high. Nine of the alloy channels weren't compared, SiGe among them. The channel's gap, which the barrier for electrons subtracts, is unchecked, as are the density, the permittivity and the bonds.", "properties": {}}, "caveats": ["The potential feels no long-range field, and it sets where the ions near the interface end up, and so the interface's dipole. Melting eight pairs again in r²SCAN moved their mean barriers by up to 0.7 eV, and the standard errors leave that out.", "A stack has a gap if r²SCAN gives it over 0.3 eV at its one k-point. The others are averaged in, and the mean is unsound if they are the majority.", "By our own rule, a cell is partly crystallised if its cations' strongest Bragg peak is over half a perfect crystal's. Glassy ones have 0.15 to 0.4 of it, and some lie between.", "The hybrid's gaps of these glasses can miss those of real films by about 2 eV either way. Silica's is 9.9 eV against a measured 8.9 (Afanas'ev and Stesmans, 2000)."], "against_photoemission": "This very pair wasn't compared. In the check's SiO₂ on Si, the insulator's conduction edge over the channel's valence edge is 0.11 eV below the median of 3 series of measurements (whose values span 0.2 eV), and the barrier for holes is 1.13 eV above the median of 5 series of measurements (whose values span 0.5 eV). This design may miss by another amount.", "this_stack": {"electron_barrier_ev": 2.101, "hole_barrier_ev": 6.1, "r2scan_gap_at_one_k_point_ev": 1.281}, "mean_of_all_stacks": {"electron_barrier_ev": 3.134, "hole_barrier_ev": 5.068, "percent_with_a_gap": 90.0}, "partly_crystallised": false, "strongest_bragg_peak_of_the_cations": 0.246, "mean_atom_of_the_channel_faces": {"bonds_to_insulator_anions": 2.062, "bonds_to_insulator_cations": 0.0, "bonds_along_the_face": 0.0, "share_with_under_four_bonds": 0.0}, "largest_force_left_ev_angstrom": 0.108, "quench_ps": 13.8, "structure_from_learned_potential": {"lattice_angstrom": [[10.88, 0.0, 0.0], [0.0, 10.88, 0.0], [0.0, 0.0, 31.993]], "sites_fractional": [["Si", 0.0331, 0.0167, 0.4224], ["Si", 0.2371, 0.2286, 0.4271], ["Si", 0.9934, 0.479, 0.431], ["Si", 0.2665, 0.7744, 0.4229], ["Si", 0.4759, 0.9745, 0.42], ["Si", 0.7796, 0.2768, 0.4248], ["Si", 0.5236, 0.4952, 0.4149], ["Si", 0.7065, 0.7271, 0.4262], ["Si", 0.1266, 0.3725, 0.3852], ["Si", 0.3754, 0.1269, 0.3819], ["Si", 0.1314, 0.8772, 0.3787], ["Si", 0.3688, 0.6174, 0.3837], ["Si", 0.6425, 0.3667, 0.376], ["Si", 0.8801, 0.1241, 0.3849], ["Si", 0.6219, 0.8717, 0.3803], ["Si", 0.8797, 0.6295, 0.3903], ["Si", 0.0009, 0.2499, 0.3409], ["Si", 0.2534, 0.0046, 0.338], ["Si", 0.9979, 0.7486, 0.3419], ["Si", 0.2454, 0.4973, 0.3407], ["Si", 0.502, 0.2476, 0.3392], ["Si", 0.7516, 0.0016, 0.3414], ["Si", 0.4951, 0.7444, 0.3398], ["Si", 0.761, 0.5085, 0.34], ["Si", 0.125, 0.125, 0.2976], ["Si", 0.375, 0.375, 0.2976], ["Si", 0.125, 0.625, 0.2976], ["Si", 0.375, 0.875, 0.2976], ["Si", 0.625, 0.125, 0.2976], ["Si", 0.875, 0.375, 0.2976], ["Si", 0.625, 0.625, 0.2976], ["Si", 0.875, 0.875, 0.2976], ["Si", 0.0, 0.0, 0.255], ["Si", 0.25, 0.25, 0.255], ["Si", 0.0, 0.5, 0.255], ["Si", 0.25, 0.75, 0.255], ["Si", 0.5, 0.0, 0.255], ["Si", 0.75, 0.25, 0.255], ["Si", 0.5, 0.5, 0.255], ["Si", 0.75, 0.75, 0.255], ["Si", 0.125, 0.375, 0.2125], ["Si", 0.375, 0.125, 0.2125], ["Si", 0.125, 0.875, 0.2125], ["Si", 0.375, 0.625, 0.2125], ["Si", 0.625, 0.375, 0.2125], ["Si", 0.875, 0.125, 0.2125], ["Si", 0.625, 0.875, 0.2125], ["Si", 0.875, 0.625, 0.2125], ["Si", 0.0, 0.25, 0.17], ["Si", 0.25, 0.0, 0.17], ["Si", 0.0, 0.75, 0.17], ["Si", 0.25, 0.5, 0.17], ["Si", 0.5, 0.25, 0.17], ["Si", 0.75, 0.0, 0.17], ["Si", 0.5, 0.75, 0.17], ["Si", 0.75, 0.5, 0.17], ["Si", 0.125, 0.125, 0.1275], ["Si", 0.375, 0.375, 0.1275], ["Si", 0.125, 0.625, 0.1275], ["Si", 0.375, 0.875, 0.1275], ["Si", 0.625, 0.125, 0.1275], ["Si", 0.875, 0.375, 0.1275], ["Si", 0.625, 0.625, 0.1275], ["Si", 0.875, 0.875, 0.1275], ["Si", 0.0038, 0.999, 0.0846], ["Si", 0.2464, 0.2461, 0.0836], ["Si", 0.9972, 0.5058, 0.0835], ["Si", 0.2441, 0.7563, 0.0818], ["Si", 0.4988, 0.004, 0.0831], ["Si", 0.7426, 0.2523, 0.0864], ["Si", 0.4878, 0.5135, 0.0868], ["Si", 0.7537, 0.7505, 0.0839], ["Si", 0.1151, 0.3706, 0.0426], ["Si", 0.3693, 0.1224, 0.0379], ["Si", 0.1208, 0.8811, 0.0355], ["Si", 0.3675, 0.6326, 0.0386], ["Si", 0.6145, 0.3874, 0.049], ["Si", 0.8731, 0.1259, 0.047], ["Si", 0.6338, 0.8834, 0.0423], ["Si", 0.8737, 0.6282, 0.0374], ["Si", 0.9496, 0.2788, 0.0037], ["Si", 0.2454, 0.0035, 0.9882], ["Si", 0.9779, 0.7737, 0.9914], ["Si", 0.2523, 0.479, 0.0005], ["Si", 0.4678, 0.2935, 0.0076], ["Si", 0.782, 0.9904, 0.9999], ["Si", 0.5356, 0.7328, 0.0032], ["Si", 0.7322, 0.4971, 0.0008], ["Si", 0.3665, 0.4034, 0.8266], ["O", 0.8695, 0.784, 0.675], ["O", 0.0569, 0.8063, 0.7271], ["O", 0.4477, 0.8998, 0.8832], ["O", 0.3744, 0.5928, 0.6824], ["Si", 0.0203, 0.958, 0.8633], ["O", 0.6321, 0.1642, 0.685], ["O", 0.7615, 0.7147, 0.5493], ["O", 0.6178, 0.3858, 0.7127], ["O", 0.3999, 0.2101, 0.5547], ["O", 0.5305, 0.077, 0.9222], ["Si", 0.079, 0.1701, 0.9274], ["Si", 0.1175, 0.3186, 0.6632], ["O", 0.6522, 0.5404, 0.5076], ["O", 0.4852, 0.9758, 0.7786], ["O", 0.1326, 0.2702, 0.5442], ["O", 0.2303, 0.7582, 0.6693], ["O", 0.927, 0.5178, 0.9253], ["Si", 0.5608, 0.251, 0.7182], ["O", 0.6117, 0.098, 0.5331], ["Si", 0.6192, 0.2579, 0.8527], ["O", 0.8649, 0.4064, 0.7693], ["O", 0.3058, 0.9047, 0.9547], ["O", 0.9851, 0.3464, 0.8386], ["O", 0.7055, 0.4864, 0.9488], ["O", 0.5079, 0.4148, 0.4578], ["O", 0.5923, 0.5287, 0.6467], ["Si", 0.6332, 0.1702, 0.941], ["O", 0.9958, 0.9541, 0.4669], ["O", 0.761, 0.348, 0.6485], ["Al", 0.1825, 0.6032, 0.6825], ["O", 0.8172, 0.1131, 0.6371], ["O", 0.2089, 0.266, 0.7451], ["O", 0.4043, 0.8248, 0.7256], ["Si", 0.0009, 0.2194, 0.5602], ["O", 0.8791, 0.8876, 0.9799], ["O", 0.2448, 0.6356, 0.532], ["O", 0.5602, 0.2622, 0.9692], ["O", 0.5827, 0.1917, 0.7643], ["O", 0.362, 0.3828, 0.9864], ["O", 0.9629, 0.9746, 0.8166], ["Si", 0.4698, 0.6088, 0.6412], ["O", 0.1297, 0.2933, 0.9053], ["O", 0.0036, 0.6938, 0.5216], ["O", 0.1567, 0.8975, 0.8592], ["Si", 0.5465, 0.4371, 0.506], ["Al", 0.9024, 0.4117, 0.6157], ["O", 0.6983, 0.5767, 0.7872], ["Si", 0.5471, 0.2093, 0.5585], ["O", 0.3295, 0.7358, 0.8275], ["O", 0.03, 0.0837, 0.8894], ["O", 0.0771, 0.5257, 0.4718], ["Si", 0.0656, 0.5727, 0.9289], ["O", 0.1687, 0.5176, 0.96], ["Si", 0.1273, 0.6459, 0.4988], ["O", 0.693, 0.9268, 0.8849], ["O", 0.9247, 0.6349, 0.7628], ["Si", 0.3692, 0.7557, 0.6834], ["O", 0.6031, 0.2065, 0.6054], ["O", 0.9462, 0.1354, 0.5217], ["Si", 0.6873, 0.6273, 0.8347], ["O", 0.363, 0.4437, 0.7783], ["Si", 0.595, 0.0654, 0.7899], ["O", 0.772, 0.7079, 0.918], ["Si", 0.9541, 0.8827, 0.7007], ["O", 0.0357, 0.6136, 0.6653], ["O", 0.0612, 0.3931, 0.6247], ["Si", 0.9052, 0.7612, 0.5532], ["O", 0.4142, 0.4766, 0.5265], ["O", 0.736, 0.0837, 0.9617], ["O", 0.8961, 0.321, 0.5711], ["O", 0.3767, 0.5136, 0.8595], ["O", 0.4822, 0.7579, 0.6492], ["Al", 0.2772, 0.2595, 0.5257], ["O", 0.9277, 0.868, 0.8876], ["Si", 0.1112, 0.3817, 0.8652], ["Si", 0.5622, 0.992, 0.8832], ["O", 0.7291, 0.009, 0.7911], ["O", 0.6992, 0.2221, 0.4638], ["O", 0.3174, 0.0499, 0.7206], ["Si", 0.9082, 0.0021, 0.5047], ["O", 0.8861, 0.9675, 0.7358], ["O", 0.1893, 0.4323, 0.6891], ["Si", 0.287, 0.1925, 0.7103], ["O", 0.1801, 0.101, 0.9561], ["O", 0.1013, 0.7335, 0.8041], ["Si", 0.8774, 0.3049, 0.8059], ["O", 0.4915, 0.3213, 0.8392], ["Si", 0.6928, 0.4626, 0.677], ["O", 0.2903, 0.2654, 0.4723], ["Si", 0.8131, 0.5405, 0.757], ["O", 0.7416, 0.5249, 0.8674], ["Si", 0.792, 0.8141, 0.8834], ["O", 0.5416, 0.0375, 0.4599], ["O", 0.8424, 0.3783, 0.9985], ["O", 0.5504, 0.6689, 0.8485], ["O", 0.7765, 0.5459, 0.7076], ["Si", 0.406, 0.6564, 0.861], ["O", 0.1135, 0.5258, 0.8818], ["O", 0.5016, 0.7033, 0.5331], ["Si", 0.3611, 0.9435, 0.7522], ["O", 0.738, 0.2868, 0.825], ["Al", 0.2376, 0.4268, 0.7444], ["O", 0.7727, 0.7495, 0.838], ["O", 0.6144, 0.6108, 0.4227], ["O", 0.0073, 0.9825, 0.6673], ["O", 0.1647, 0.5892, 0.7415], ["Si", 0.875, 0.0317, 0.7809], ["O", 0.5737, 0.0998, 0.8422], ["O", 0.8367, 0.5556, 0.6285], ["O", 0.419, 0.262, 0.7069], ["O", 0.6722, 0.2481, 0.8993], ["O", 0.9967, 0.231, 0.6761], ["O", 0.0419, 0.7124, 0.9481], ["Si", 0.6567, 0.0928, 0.4852], ["O", 0.953, 0.7434, 0.5998], ["O", 0.3591, 0.7002, 0.907], ["O", 0.7744, 0.0048, 0.4822], ["Si", 0.3866, 0.6104, 0.5473], ["O", 0.184, 0.7367, 0.4634], ["O", 0.2509, 0.9179, 0.7841], ["O", 0.6307, 0.6222, 0.0014], ["O", 0.5986, 0.3291, 0.5342], ["Si", 0.4032, 0.8292, 0.9273], ["Si", 0.2114, 0.8208, 0.82], ["O", 0.8822, 0.3785, 0.4418], ["O", 0.2289, 0.3484, 0.8354], ["O", 0.9048, 0.1774, 0.7814], ["Si", 0.9659, 0.1108, 0.6463], ["Si", 0.6485, 0.6859, 0.5177], ["O", 0.1322, 0.1234, 0.4343], ["Si", 0.7025, 0.2026, 0.6426], ["O", 0.3976, 0.5885, 0.5975], ["O", 0.2248, 0.2118, 0.6641], ["Si", 0.9206, 0.6742, 0.6436], ["O", 0.9704, 0.214, 0.9578], ["O", 0.5189, 0.7975, 0.9565], ["O", 0.6861, 0.7629, 0.4757], ["Si", 0.0606, 0.6895, 0.7585], ["Si", 0.7862, 0.5571, 0.9155], ["O", 0.027, 0.1292, 0.6005], ["O", 0.9087, 0.9051, 0.5421], ["O", 0.3744, 0.8729, 0.4365]]}, "structure_after_r2scan": {"lattice_angstrom": [[10.88, 0.0, 0.0], [0.0, 10.88, 0.0], [0.0, 0.0, 31.993]], "sites_fractional": [["Si", 0.0376, 0.0151, 0.4232], ["Si", 0.2377, 0.2258, 0.4274], ["Si", 0.9939, 0.476, 0.431], ["Si", 0.2701, 0.7728, 0.4236], ["Si", 0.4773, 0.9713, 0.4209], ["Si", 0.7833, 0.2747, 0.4255], ["Si", 0.5261, 0.4928, 0.4158], ["Si", 0.7084, 0.7229, 0.4264], ["Si", 0.1276, 0.3702, 0.3856], ["Si", 0.3772, 0.1247, 0.383], ["Si", 0.1342, 0.8753, 0.3794], ["Si", 0.3702, 0.6148, 0.3848], ["Si", 0.6446, 0.3653, 0.3768], ["Si", 0.8828, 0.1214, 0.3858], ["Si", 0.623, 0.8691, 0.3811], ["Si", 0.8809, 0.6276, 0.3909], ["Si", 0.001, 0.2489, 0.341], ["Si", 0.254, 0.0045, 0.3383], ["Si", 0.9987, 0.7484, 0.342], ["Si", 0.2457, 0.4969, 0.3409], ["Si", 0.5024, 0.2473, 0.3395], ["Si", 0.7517, 0.001, 0.3416], ["Si", 0.495, 0.7432, 0.3401], ["Si", 0.7608, 0.5081, 0.3402], ["Si", 0.125, 0.125, 0.2976], ["Si", 0.375, 0.375, 0.2976], ["Si", 0.125, 0.625, 0.2976], ["Si", 0.375, 0.875, 0.2976], ["Si", 0.625, 0.125, 0.2976], ["Si", 0.875, 0.375, 0.2976], ["Si", 0.625, 0.625, 0.2976], ["Si", 0.875, 0.875, 0.2976], ["Si", 0.0, 0.0, 0.255], ["Si", 0.25, 0.25, 0.255], ["Si", 0.0, 0.5, 0.255], ["Si", 0.25, 0.75, 0.255], ["Si", 0.5, 0.0, 0.255], ["Si", 0.75, 0.25, 0.255], ["Si", 0.5, 0.5, 0.255], ["Si", 0.75, 0.75, 0.255], ["Si", 0.125, 0.375, 0.2125], ["Si", 0.375, 0.125, 0.2125], ["Si", 0.125, 0.875, 0.2125], ["Si", 0.375, 0.625, 0.2125], ["Si", 0.625, 0.375, 0.2125], ["Si", 0.875, 0.125, 0.2125], ["Si", 0.625, 0.875, 0.2125], ["Si", 0.875, 0.625, 0.2125], ["Si", 0.0, 0.25, 0.17], ["Si", 0.25, 0.0, 0.17], ["Si", 0.0, 0.75, 0.17], ["Si", 0.25, 0.5, 0.17], ["Si", 0.5, 0.25, 0.17], ["Si", 0.75, 0.0, 0.17], ["Si", 0.5, 0.75, 0.17], ["Si", 0.75, 0.5, 0.17], ["Si", 0.125, 0.125, 0.1275], ["Si", 0.375, 0.375, 0.1275], ["Si", 0.125, 0.625, 0.1275], ["Si", 0.375, 0.875, 0.1275], ["Si", 0.625, 0.125, 0.1275], ["Si", 0.875, 0.375, 0.1275], ["Si", 0.625, 0.625, 0.1275], ["Si", 0.875, 0.875, 0.1275], ["Si", 0.004, 0.9985, 0.085], ["Si", 0.2469, 0.2449, 0.084], ["Si", 0.998, 0.5047, 0.084], ["Si", 0.2447, 0.7558, 0.0823], ["Si", 0.4989, 0.0034, 0.0837], ["Si", 0.7433, 0.2513, 0.0869], ["Si", 0.4881, 0.5128, 0.0869], ["Si", 0.7537, 0.7505, 0.0844], ["Si", 0.1152, 0.3684, 0.0433], ["Si", 0.3699, 0.1201, 0.0383], ["Si", 0.1211, 0.8798, 0.0363], ["Si", 0.3667, 0.6323, 0.0389], ["Si", 0.6148, 0.3853, 0.0498], ["Si", 0.8727, 0.1242, 0.0474], ["Si", 0.6323, 0.8826, 0.0431], ["Si", 0.8731, 0.6262, 0.0385], ["Si", 0.95, 0.2772, 0.0048], ["Si", 0.2458, 0.0008, 0.9899], ["Si", 0.9772, 0.7709, 0.9939], ["Si", 0.2532, 0.4766, 0.0024], ["Si", 0.4686, 0.2907, 0.0089], ["Si", 0.7813, 0.9868, 0.0015], ["Si", 0.5358, 0.7311, 0.0044], ["Si", 0.7325, 0.4955, 0.0024], ["Si", 0.3694, 0.4017, 0.8271], ["O", 0.8697, 0.7789, 0.6768], ["O", 0.0604, 0.8004, 0.7275], ["O", 0.448, 0.8971, 0.8838], ["O", 0.3786, 0.585, 0.6828], ["Si", 0.0218, 0.9543, 0.8648], ["O", 0.6411, 0.1573, 0.6856], ["O", 0.7644, 0.7119, 0.5509], ["O", 0.627, 0.3813, 0.7111], ["O", 0.4036, 0.207, 0.5557], ["O", 0.5304, 0.074, 0.9222], ["Si", 0.0802, 0.1676, 0.9288], ["Si", 0.1208, 0.3115, 0.6637], ["O", 0.6589, 0.5368, 0.51], ["O", 0.4891, 0.9717, 0.7786], ["O", 0.1404, 0.2669, 0.5463], ["O", 0.2322, 0.749, 0.6702], ["O", 0.9269, 0.5152, 0.9262], ["Si", 0.5696, 0.2474, 0.7176], ["O", 0.6168, 0.0955, 0.5338], ["Si", 0.6209, 0.2544, 0.8535], ["O", 0.8677, 0.4019, 0.7703], ["O", 0.3055, 0.9018, 0.9557], ["O", 0.987, 0.3428, 0.8396], ["O", 0.7053, 0.4822, 0.9501], ["O", 0.5141, 0.4105, 0.4591], ["O", 0.597, 0.5251, 0.6469], ["Si", 0.6329, 0.1661, 0.9421], ["O", 0.9994, 0.9476, 0.4673], ["O", 0.7673, 0.3401, 0.648], ["Al", 0.1821, 0.5958, 0.6831], ["O", 0.8228, 0.1057, 0.6373], ["O", 0.218, 0.2606, 0.7456], ["O", 0.4016, 0.8167, 0.7269], ["Si", 0.0086, 0.213, 0.5601], ["O", 0.8778, 0.8836, 0.9813], ["O", 0.2482, 0.6289, 0.5325], ["O", 0.5597, 0.2581, 0.97], ["O", 0.5879, 0.1884, 0.7642], ["O", 0.3633, 0.3811, 0.988], ["O", 0.9647, 0.9709, 0.818], ["Si", 0.474, 0.6032, 0.6411], ["O", 0.1332, 0.2879, 0.9054], ["O", 0.0099, 0.6887, 0.5239], ["O", 0.158, 0.8934, 0.8601], ["Si", 0.5535, 0.4336, 0.5068], ["Al", 0.9045, 0.405, 0.6154], ["O", 0.7014, 0.5721, 0.7884], ["Si", 0.5512, 0.2055, 0.5587], ["O", 0.3321, 0.7343, 0.8282], ["O", 0.0316, 0.0792, 0.8911], ["O", 0.0772, 0.5221, 0.4726], ["Si", 0.0654, 0.5695, 0.9308], ["O", 0.1687, 0.5125, 0.9613], ["Si", 0.1307, 0.6415, 0.4986], ["O", 0.6942, 0.9227, 0.8852], ["O", 0.928, 0.6299, 0.7643], ["Si", 0.3712, 0.7462, 0.6843], ["O", 0.6052, 0.2, 0.6064], ["O", 0.9544, 0.1276, 0.5227], ["Si", 0.6898, 0.624, 0.8358], ["O", 0.3667, 0.4407, 0.7786], ["Si", 0.5986, 0.0623, 0.79], ["O", 0.7711, 0.7045, 0.9192], ["Si", 0.9574, 0.8774, 0.7014], ["O", 0.0341, 0.608, 0.6674], ["O", 0.0617, 0.3888, 0.6265], ["Si", 0.9087, 0.7562, 0.5537], ["O", 0.4211, 0.4725, 0.5278], ["O", 0.7344, 0.0781, 0.9625], ["O", 0.9025, 0.3128, 0.5717], ["O", 0.3815, 0.5122, 0.8597], ["O", 0.4856, 0.7518, 0.6509], ["Al", 0.2829, 0.2574, 0.5254], ["O", 0.9292, 0.8641, 0.8889], ["Si", 0.1133, 0.3792, 0.8664], ["Si", 0.5633, 0.9878, 0.8838], ["O", 0.7325, 0.0049, 0.7915], ["O", 0.7042, 0.2193, 0.4652], ["O", 0.3231, 0.0455, 0.7207], ["Si", 0.9131, 0.9955, 0.5051], ["O", 0.8927, 0.9629, 0.737], ["O", 0.1896, 0.4262, 0.6903], ["Si", 0.2952, 0.1887, 0.7102], ["O", 0.1811, 0.0997, 0.9577], ["O", 0.1053, 0.7305, 0.8045], ["Si", 0.8798, 0.3009, 0.807], ["O", 0.493, 0.3169, 0.8397], ["Si", 0.7037, 0.4607, 0.6754], ["O", 0.293, 0.2671, 0.4725], ["Si", 0.8159, 0.5359, 0.7581], ["O", 0.7403, 0.521, 0.8688], ["Si", 0.7935, 0.8099, 0.8845], ["O", 0.544, 0.0336, 0.4613], ["O", 0.8438, 0.3772, 0.9995], ["O", 0.5532, 0.6688, 0.8488], ["O", 0.7803, 0.5426, 0.7089], ["Si", 0.4091, 0.6554, 0.8618], ["O", 0.1141, 0.5222, 0.8834], ["O", 0.5066, 0.7002, 0.5339], ["Si", 0.364, 0.9391, 0.7526], ["O", 0.7407, 0.2826, 0.8262], ["Al", 0.2414, 0.4218, 0.7451], ["O", 0.7771, 0.7447, 0.839], ["O", 0.6134, 0.6083, 0.4277], ["O", 0.011, 0.9751, 0.6676], ["O", 0.167, 0.5831, 0.7423], ["Si", 0.8787, 0.0275, 0.7819], ["O", 0.5764, 0.0962, 0.8422], ["O", 0.8347, 0.546, 0.6324], ["O", 0.4273, 0.2571, 0.7066], ["O", 0.6727, 0.2433, 0.9], ["O", 0.0037, 0.2209, 0.6773], ["O", 0.0409, 0.7086, 0.9504], ["Si", 0.6607, 0.089, 0.4854], ["O", 0.951, 0.7345, 0.6013], ["O", 0.3609, 0.6979, 0.9077], ["O", 0.778, 0.0002, 0.4843], ["Si", 0.391, 0.6069, 0.5469], ["O", 0.188, 0.7347, 0.4646], ["O", 0.2541, 0.9173, 0.785], ["O", 0.6299, 0.6204, 0.0015], ["O", 0.6039, 0.3278, 0.5367], ["Si", 0.4039, 0.827, 0.9284], ["Si", 0.2139, 0.819, 0.8207], ["O", 0.884, 0.3763, 0.4443], ["O", 0.2306, 0.3494, 0.8358], ["O", 0.9077, 0.1732, 0.7827], ["Si", 0.9712, 0.1037, 0.6461], ["Si", 0.6538, 0.6832, 0.5178], ["O", 0.1345, 0.1208, 0.4385], ["Si", 0.7075, 0.1951, 0.6423], ["O", 0.4008, 0.5857, 0.5978], ["O", 0.2318, 0.2089, 0.6643], ["Si", 0.9197, 0.6685, 0.6452], ["O", 0.9712, 0.2139, 0.9584], ["O", 0.52, 0.7966, 0.9574], ["O", 0.6951, 0.7607, 0.4767], ["Si", 0.0636, 0.6846, 0.7592], ["Si", 0.7857, 0.5534, 0.9169], ["O", 0.0351, 0.1241, 0.6013], ["O", 0.9151, 0.9007, 0.5436], ["O", 0.3763, 0.871, 0.4393]]}, "definitions": "The barrier for holes is the channel's valence edge less the insulator's, and that for electrons is the insulator's conduction edge less the channel's. By our own rule, the glass's valence edge passes over one filled level for every 20 anions, which in oxides usually puts it 0.2 to 0.7 eV under the highest, and with nitrogen can put it further. Its conduction edge passes over up to as many empty levels that are spread over fewer than ten atoms.", "run_times": ["r²SCAN and HSE06 on the channel's crystal in our DFT code (8 atoms): 26 s on 16 vCPUs (Intel Xeon).", "melt, quench and vibrations of the glass with PET-MAD, 6 runs (118 atoms): 2,426 to 2,746 s each on 4 vCPUs (AMD EPYC).", "r²SCAN relaxation of the glass in our DFT code, 6 runs (118 atoms): 82 to 181 s each on 16 vCPUs (AMD EPYC, Intel Xeon).", "levels of the glass in our DFT code, once with HSE06 and twice with dielectric-dependent PBE0, 6 runs (118 atoms): 219 to 574 s each on 16 vCPUs (AMD EPYC, Intel Xeon).", "melt and quench of the insulator on the channel with PET-MAD, 10 runs (231 atoms): 1,100 to 1,548 s each on 16 vCPUs (AMD EPYC).", "r²SCAN relaxation of the stack in our DFT code, 10 runs (231 atoms): 100 to 411 s each on 16 vCPUs (AMD EPYC, Intel Xeon)."]}